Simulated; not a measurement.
{"formula": "InVO4", "space_group": "C2/m", "property": "spin–orbit splittings at the band edges", "method": {"name": "r²SCAN with spin–orbit coupling", "program": "dft", "known_error": "In our tests on 11 semiconductors with no atom heavier than tellurium, r²SCAN's split-off energies were typically 5% under the measured ones (in Carrier and Wei, arXiv:cond-mat/0403409), while its gaps are usually too narrow, and its spin splittings have had only one test against measurement (Sakano et al., arXiv:1205.3005)."}, "notes": ["The bands, and so the gap, were made self-consistent with spin–orbit coupling, with no atom moved.", "The crystal has an inversion, which with time reversal keeps every level twofold, so no band's spins are split.", "Coordinates of k are in the reciprocal axes of the conventional cell.", "The remaining notes are on the crystal's structure and ground state.", "A crystal with this formula and space group has been made, but this one began from another, predicted structure, and needn't have the same arrangement of atoms.", "In our tests on thirteen oxides of pentavalent V, the gap in r²SCAN was from 13% narrower than the measured one to 30% wider, and more often wider."], "values": {"r²SCAN_gap_without_the_coupling_eV": 2.33, "r²SCAN_gap_with_the_coupling_eV": 2.33, "valence_top_at": "near k = (0, 0.54, 0)", "conduction_bottom_at": "near k = (0, 0.26, 0)", "valence_spin_splitting_meV": 0, "valence_spin_splitting_coefficient_α_eV_Å": 0, "conduction_spin_splitting_meV": 0, "conduction_spin_splitting_coefficient_α_eV_Å": 0}, "structure": {"cell": {"a": 12.863, "b": 3.71, "c": 6.873, "beta": 106.64}, "sites": [["In", "4i", 0.1948, 0, 0.2923], ["V", "4i", 0.0944, 0, 0.7224], ["O", "4i", 0.0439, 0, 0.3523], ["O", "4i", 0.1299, 0, -0.0266], ["O", "4i", 0.2397, 0, 0.6473], ["O", "4i", 0.3824, 0, 0.3101]], "relaxed_in": "r²SCAN", "starting_structure": "a guess, made by putting other elements into a known structure and scaling its cell"}, "ground_state": {"method": "r²SCAN", "program": "dft", "energy_above_hull_meV_per_atom": 112, "magnetic_order": "none"}, "notes_on_the_results": {"notes": ["Without the coupling, neither edge is a threefold level that lies clear of the other bands, so no split-off energy is given.", "The remaining notes are on the crystal's structure and ground state.", "The crystal lies 112 meV per atom above another structure of this formula, a measured one (COD 2106117) in space group Cmcm."]}, "run_times": {"this_property": ["r²SCAN+SOC single point with band energies (12 atoms, 72 k-points, with a search for the band edges over many further k-points): 12 s on 16 vCPUs (AMD EPYC)."]}}